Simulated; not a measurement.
{"property": "core-level binding energies and their shifts (XPS)", "surface": "Mo(110), with half a layer of O in threefold hollows (2×1)", "species": "MoF6 (molybdenum hexafluoride), adsorbed whole. 2 of its F are each bonded to 2 Mo of the surface; 1 of its F is bonded to 1 Mo of the surface. Within the slab 2 Mo–O bonds opened and 2 Mo–O bonds formed.", "structure_from": "r²SCAN+rVV10 in our DFT code relaxed it, after a search with a learned potential. It's the lowest structure found in which the adsorbate stays whole, but the search also met a lower product of a reaction. In that functional it lies at -2.15 eV from the clean slab and the free adsorbate.", "series": ["Core levels after adsorption of compounds of Mo on Mo(110), with half a layer of O in threefold hollows (2×1), changing the ligands", "Core levels after adsorption of the compounds MF6 on Mo(110), with half a layer of O in threefold hollows (2×1), changing the central atom M", "Core levels after adsorption of MoF6 on metals with adsorbed O, changing the metal, with its usual cover of O", "Core levels after adsorption of MoF6 on the metals, nitrides and oxides that meet in selective deposition, changing the surface"], "slab": "The slab was cut from the bulk crystal, with 4 atomic layers. The lowest 2 are held at the bulk's places. Here its cell has 65 Mo, 8 O and 6 F in all, on 1.12 nm², which makes 0.89 of the added species per nm². The pattern of O is borrowed from W(110).", "definition": "A binding energy is the energy that takes one electron out of that atom's core shell, with the other electrons relaxed and the nuclei held, as in the main line of an X-ray photoelectron spectrum (XPS). It counts from the Fermi level. For a shift from a gas, the clean face's work function is added. A shift is this line less the other, so that a positive one is a higher binding energy. Its initial-state part is the change in the depth of the shell's Kohn–Sham level without a hole, and its final-state part is the rest, which is negative where the hole is better screened. Satellites, multiplets and vibrations are left out.", "method": "Plane-wave PAW DFT in VASP 6.6.1, in r²SCAN, RPBE and PBEsol, all on that one structure, with a cutoff of 450 eV, real-space projectors, Gaussian smearing of 0.15 eV, a Γ-centred 3×3 mesh, and the Coulomb kernel cut off across the vacuum. The PAW files are Mo_sv, O and F. Each energy is the difference of two self-consistent total energies, with and without the hole (ΔSCF). The hole is spherical and has no spin, and the rest of the core is frozen. The runs are spin-polarised, with a free moment. The electron goes to the Fermi level. Our own classical correction, for a charge and its mirror image with the calculated dipole, takes out the repulsion of the hole's periodic images. Charges are Bader's, from critic2, and count the hole's own. They're only a rough guide to a shift, since a hole makes its atom's basin swell, and the border between two atoms of one element moves easily. So a species' gain of Bader electrons overstates what the hole draws from the slab, most of all where its atom is bonded to the surface. A bond here is a distance within about 0.4 Å of the sum of two covalent radii.", "scale": "The calculation gives only differences, so each functional is made to match one measured line of each element, which no shift depends on: Mo 3d5/2 at 227.9 eV from the Fermi level in molybdenum (as given by the X-Ray Data Booklet); F 1s at 694.31 eV in HF gas (as given by Beach, 1985).", "known_errors": "Our lab check was on faces of metals, clean and with atoms or small molecules. r²SCAN missed 19 measured shifts of the substrate's own top atoms by 0.07 eV on average, or 20% of their mean size (RPBE by 0.06 eV and PBEsol by 0.06 eV), and by 0.1 at most, and had the right sign in 15 of the 15 of 0.2 eV or more. It missed 34 binding energies by 0.20 eV on average, or 0.05% (RPBE by 0.26 eV and PBEsol by 0.27 eV), and by 0.7 at most. In a change of those from one species or surface to another it missed by 0.29 eV, or 23% of the changes' mean size. That met our own marks. It had no case like this one, with such a species on this sort of substrate, so these values' errors may be larger. A transition metal's own line in a compound is less sure: r²SCAN missed 6 measured shifts of Ti, Cr, Fe and Co between gases by 0.45 eV on average, or 18% (HSE06 by 0.30 eV). On the molecules by which we chose the PAW files, r²SCAN's shifts differed on average from those of all-electron PySCF, whose whole core relaxes, by 0.17 eV for Mo (3%; 4 molecules; 0.04 eV in the final-state part alone) and 0.03 eV for F (3%; 8 molecules; 0.01 eV in the final-state part alone). In tests on Al, Cu or Ru, a line moved by 0.02 eV on average and 0.07 at most with the holes twice as far apart, at the same coverage (6 holes, in PBEsol); by 0.01 eV on average and 0.02 at most with a finer k-mesh (6 holes, in PBEsol); by 0.04 eV on average and 0.14 at most with a cutoff of 600 eV and exact projectors (6 holes, in r²SCAN). At the top of a tall species the holes' distance moved one by 0.11 eV. No thicker slab of a metal was tested. No shift of a surface species from a free molecule was checked against measurements, and such a one also has the error of the face's vacuum level. The lines are for this coverage, and include the field of the species in the other cells. In three PBEsol tests outside metals, a quarter of the coverage moved a line by 0.14 to 0.37 eV, or 14 to 27% of the species' change to the vacuum level. A line also depends on its structure: bonds 0.02 Å shorter moved one molecule's Hf 4f by 0.22 eV.", "doubts_on_the_structure": ["It counts as whole, but has 1 Mo–F bond stretched by over 18%, and so has gone part of the way to a reaction."], "substrate": {"about": "Its own lines are of a hole in a supercell of 64 atoms of the bulk crystal, at the slab's calculated lattice. The scales' crystals have lattices of their own, so even a pure metal's line can differ a little from the one that sets its scale.", "binding_energy_eV": {"Mo 3d5/2": {"r²SCAN": 227.9, "RPBE": 227.9, "PBEsol": 227.9}}, "clean_face's_work_function_eV": {"r²SCAN": 5.09, "RPBE": 4.9, "PBEsol": 5.16}, "work_function_with_the_species_in_r²SCAN_eV": 6.07}, "lines": [{"line": "Mo 3d5/2", "atom": "Mo1", "which_is": "Mo in MoF6, bonded to 6 F", "atoms_like_it_with_itself": 1, "bond_lengths_ang": {"F": [1.83, 1.84, 1.86, 1.99, 2.15, 2.18]}, "height_over_the_clean_face's_outermost_heavy_atom_ang": 2.3, "doubt": "The atom has a moment, so its measured line is split by the hole's spin, and this is only about the mean of those parts.", "binding_energy_eV": {"r²SCAN": 229.41, "RPBE": 229.53, "PBEsol": 229.6}, "shifts": [{"from": "the substrate's own line", "eV": {"r²SCAN": 1.51, "RPBE": 1.64, "PBEsol": 1.71}, "initial-state_part_in_r²SCAN_eV": 1.9, "final-state_part_in_r²SCAN_eV": -0.39}, {"from": "free MoF6's Mo bonded to 6 F", "eV": {"r²SCAN": -9.17, "RPBE": -8.49, "PBEsol": -8.16}, "initial-state_part_in_r²SCAN_eV": -4.53, "final-state_part_in_r²SCAN_eV": -4.64}], "in_r²SCAN": {"bader_charge_without_and_with_the_hole_e": [2.55, 2.26], "species'_gain_of_bader_electrons_with_the_hole": 1.15, "moment_without_and_with_the_hole_muB": [1.49, 2.35], "correction_for_the_hole's_images_already_included_eV": -0.01}}, {"line": "F 1s", "atom": "F2", "which_is": "F in MoF6, bonded to Mo, and to 2 Mo of the surface", "atoms_like_it_with_itself": 2, "bond_lengths_ang": {"Mo": [2.15], "surface Mo": [2.18, 2.34]}, "height_over_the_clean_face's_outermost_heavy_atom_ang": 0.7, "binding_energy_eV": {"r²SCAN": 684.61, "RPBE": 684.58, "PBEsol": 684.77}, "shifts": [{"from": "free MoF6's F bonded to Mo", "eV": {"r²SCAN": -3.44, "RPBE": -3.4, "PBEsol": -3.17}, "initial-state_part_in_r²SCAN_eV": -0.88, "final-state_part_in_r²SCAN_eV": -2.56}], "in_r²SCAN": {"bader_charge_without_and_with_the_hole_e": [-0.74, -0.07], "species'_gain_of_bader_electrons_with_the_hole": 0.48, "range_of_the_like_atoms'_initial-state_shifts_from_this_one_eV": [0.0, 0.26], "correction_for_the_hole's_images_already_included_eV": -0.01}}, {"line": "F 1s", "atom": "F3", "which_is": "F in MoF6, bonded to Mo, and to Mo of the surface", "atoms_like_it_with_itself": 1, "bond_lengths_ang": {"Mo": [1.99], "surface Mo": [2.2]}, "height_over_the_clean_face's_outermost_heavy_atom_ang": 1.0, "binding_energy_eV": {"r²SCAN": 684.56, "RPBE": 684.54, "PBEsol": 684.73}, "shifts": [{"from": "free MoF6's F bonded to Mo", "eV": {"r²SCAN": -3.49, "RPBE": -3.44, "PBEsol": -3.21}, "initial-state_part_in_r²SCAN_eV": -0.94, "final-state_part_in_r²SCAN_eV": -2.55}], "in_r²SCAN": {"bader_charge_without_and_with_the_hole_e": [-0.7, -0.04], "species'_gain_of_bader_electrons_with_the_hole": 0.58, "correction_for_the_hole's_images_already_included_eV": 0.0}}, {"line": "F 1s", "atom": "F4", "which_is": "F in MoF6, bonded to Mo", "atoms_like_it_with_itself": 1, "bond_lengths_ang": {"Mo": [1.86]}, "height_over_the_clean_face's_outermost_heavy_atom_ang": 3.3, "binding_energy_eV": {"r²SCAN": 683.4, "RPBE": 683.6, "PBEsol": 683.72}, "shifts": [{"from": "free MoF6's F bonded to Mo", "eV": {"r²SCAN": -4.65, "RPBE": -4.38, "PBEsol": -4.22}, "initial-state_part_in_r²SCAN_eV": -2.26, "final-state_part_in_r²SCAN_eV": -2.39}], "in_r²SCAN": {"bader_charge_without_and_with_the_hole_e": [-0.59, 0.03], "species'_gain_of_bader_electrons_with_the_hole": 0.76, "correction_for_the_hole's_images_already_included_eV": -0.08}}, {"line": "F 1s", "atom": "F5", "which_is": "F in MoF6, bonded to Mo", "atoms_like_it_with_itself": 2, "bond_lengths_ang": {"Mo": [1.84]}, "height_over_the_clean_face's_outermost_heavy_atom_ang": 3.4, "binding_energy_eV": {"r²SCAN": 683.58, "RPBE": 683.78, "PBEsol": 683.9}, "shifts": [{"from": "free MoF6's F bonded to Mo", "eV": {"r²SCAN": -4.47, "RPBE": -4.2, "PBEsol": -4.04}, "initial-state_part_in_r²SCAN_eV": -1.88, "final-state_part_in_r²SCAN_eV": -2.59}], "in_r²SCAN": {"bader_charge_without_and_with_the_hole_e": [-0.58, 0.03], "species'_gain_of_bader_electrons_with_the_hole": 0.79, "range_of_the_like_atoms'_initial-state_shifts_from_this_one_eV": [0.0, 0.36], "correction_for_the_hole's_images_already_included_eV": -0.08}}, {"line": "Mo 3d5/2", "atom": "Mo6", "which_is": "surface Mo bonded to O and 10 Mo, and to 2 F of the species", "atoms_like_it_with_itself": 1, "bond_lengths_ang": {"O": [2.07], "Mo": "2.62 to 3.17", "species F": [2.19, 2.34]}, "height_over_the_clean_face's_outermost_heavy_atom_ang": -1.1, "binding_energy_eV": {"r²SCAN": 228.38, "RPBE": 228.34, "PBEsol": 228.35}, "shifts": [{"from": "the substrate's own line", "eV": {"r²SCAN": 0.49, "RPBE": 0.44, "PBEsol": 0.45}, "initial-state_part_in_r²SCAN_eV": 0.58, "final-state_part_in_r²SCAN_eV": -0.09}], "in_r²SCAN": {"bader_charge_without_and_with_the_hole_e": [0.59, 0.15], "correction_for_the_hole's_images_already_included_eV": 0.0}}, {"line": "Mo 3d5/2", "atom": "Mo7", "which_is": "surface Mo bonded to O and 10 Mo, and to F of the species", "atoms_like_it_with_itself": 3, "bond_lengths_ang": {"O": [2.07], "Mo": "2.64 to 3.22", "species F": [2.2]}, "height_over_the_clean_face's_outermost_heavy_atom_ang": -1.1, "binding_energy_eV": {"r²SCAN": 228.16, "RPBE": 228.11, "PBEsol": 228.11}, "shifts": [{"from": "the substrate's own line", "eV": {"r²SCAN": 0.26, "RPBE": 0.21, "PBEsol": 0.22}, "initial-state_part_in_r²SCAN_eV": 0.43, "final-state_part_in_r²SCAN_eV": -0.17}], "in_r²SCAN": {"bader_charge_without_and_with_the_hole_e": [0.57, 0.14], "range_of_the_like_atoms'_initial-state_shifts_from_this_one_eV": [-0.24, 0.14], "correction_for_the_hole's_images_already_included_eV": 0.0}}], "agreement_of_the_functionals": {"shifts_whose_sign_they_agree_on": 8, "shifts_whose_sign_they_disagree_on": 0, "their_mean_span": "0.34 eV, or 10% of the shifts' mean size"}, "clean_face's_top_atoms'_binding_energies_in_r²SCAN_eV": ["Mo bonded to 2 O and 10 Mo, 1.1 Å deep: 228.29", "Mo bonded to O and 10 Mo, 1.2 Å deep: 228.05", "Mo bonded to 14 Mo, 3.4 Å deep: 228.01"], "structure": {"about": "In Å, with z along the outward normal. The atoms with lines are numbered, and the rest of the species and the slab's nearest atoms follow.", "cell_ang": [[10.891, 0.0, 0.0], [-3.63, 10.268, 0.0], [0.0, 0.0, 22.0]], "atoms": ["Mo1 0.00 0.00 0.00", "F2 1.04 -1.14 -1.51", "F3 0.54 1.41 -1.29", "F4 -1.02 1.15 1.05", "F5 1.45 0.23 1.11", "Mo6 -0.42 -1.19 -3.33", "Mo7 1.26 1.47 -3.37", "F -0.75 -1.62 0.42", "F -1.39 -0.13 -1.67", "O -0.97 -2.87 -2.26", "O 2.76 2.34 -2.24", "Mo 2.20 -1.17 -3.35", "Mo -1.37 1.33 -3.46", "Mo 0.38 4.03 -3.43", "Mo 2.28 2.66 -5.59", "Mo 0.47 0.08 -5.61", "Mo 0.46 -3.82 -3.39", "Mo -1.33 -2.50 -5.60", "Mo 4.06 1.37 -3.41", "O -2.69 2.27 -2.27", "Mo -3.22 -1.23 -3.52", "O 3.62 -0.25 -2.23", "Mo -0.44 2.65 -5.62", "O -4.43 -0.30 -2.24", "Mo 3.22 3.92 -3.39", "Mo -2.25 0.08 -5.57", "Mo 1.35 -2.47 -5.62", "Mo -2.36 -3.69 -3.44", "Mo 3.18 0.09 -5.56", "O 1.76 4.84 -2.25"]}, "run_times": ["the ground state of a slab in VASP, in PBEsol and then RPBE and then r²SCAN (79 atoms): 4,982 s on 16 vCPUs (AMD EPYC).", "a core hole of a slab in VASP, in PBEsol and then RPBE and then r²SCAN, 7 runs (79 atoms): 5,432 to 15,944 s each on 16 vCPUs (AMD EPYC, Intel Xeon)."]}